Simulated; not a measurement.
{"formula": "Hf4Mn3Ru", "space_group": "P4/mmm", "property": "orbital make-up of the electronic states", "method": {"name": "r²SCAN, with Löwdin's projections of the states", "program": "our DFT code", "known_error": "In our tests on 61 crystals, our DFT code and VASP agreed within 0.05 eV on a centre and 1 point on a share nine times in ten, but another choice of orbitals often changes a share by 10 to 60% of itself, and typically moves a centre by 0.1 eV, or by 0.3 for an early metal's d and 0.7 for a metal's p."}, "notes": ["Our DFT code projects the states on free atoms' orbitals, made orthogonal by Löwdin's method, and our own script averages over energy, so counts and shares are approximate.", "A shell's centre is the mean energy of the middle 80% of its filled states, over all its element's atoms, and its marks are the means around their 10% and 90% points. Its count includes its share of the bonds, so a formally empty shell has one too.", "Energies are from the Fermi level, and states are counted down to −12 eV, or −17 for Hf 5d. A shell may have gaps between its marks, so its centre is a mean and needn't be a level. Weight in a distant band can pull a mark far out, and the centre too.", "Densities of states are of both spins, and are converged to about 5%, except beside narrow peaks and in dips. Those at the Fermi level are averaged over about 0.1 eV, so beside a steep edge they take in its tail.", "The rest of the states lies in shells that aren't named, such as most elements' outer s, or in no orbital, as between the atoms. Most metals' empty p shells aren't projected on, so their neighbours' counts and shares take in part of that weight.", "These states are calculated without spin–orbit coupling, which would split Hf 5d.", "The remaining notes are on the crystal's structure and ground state.", "r²SCAN can give a metal moments that are too large, or that the real one lacks, and can choose the wrong order.", "r²SCAN's large moments on Mn made several metals' volumes over 5% too large in our tests."], "caution": "The crystal's structure or ground state is in some doubt; see the notes after the results.", "values": {"filled_shells": {"Hf 5d": {"electrons_per_atom": 3.1, "centre_eV": -2.16, "lower_mark_eV": -4.0, "upper_mark_eV": -0.7}, "Mn 3d": {"electrons_per_atom": 5.9, "centre_eV": -1.59, "lower_mark_eV": -3.4, "upper_mark_eV": -0.4}, "Ru 4d": {"electrons_per_atom": 7.4, "centre_eV": -2.49, "lower_mark_eV": -4.0, "upper_mark_eV": -1.1}}, "states_at_the_fermi_level_per_eV_per_atom": 0.61, "mean_states_per_eV_per_atom_in_ranges_from_the_fermi_level": {"−1.5 to 0 eV": 1.46, "−0.3 to 0 eV": 0.76, "0 to 0.3 eV": 0.52, "0 to 1.5 eV": 0.54}, "shares_at_the_fermi_level_percent": {"Mn 3d": 46, "Hf 5d": 31, "Ru 4d": 4, "the rest": 20}, "states_at_the_fermi_level_per_eV_per_atom_of_its_element": {"Hf 5d": 0.37, "Mn 3d": 0.74, "Ru 4d": 0.17}}, "structure": {"cell": {"a": 3.197, "c": 12.868}, "sites": [["Hf", "2g", 0, 0, 0.1363], ["Hf", "2g", 0, 0, 0.3731], ["Mn", "1c", 0.5, 0.5, 0], ["Mn", "2h", 0.5, 0.5, 0.2487], ["Ru", "1d", 0.5, 0.5, 0.5]], "relaxed_in": "r²SCAN", "starting_structure": "a calculated one from the Alexandria database"}, "ground_state": {"method": "r²SCAN", "program": "our DFT code", "energy_above_hull_meV_per_atom": 101, "magnetic_order": "ferromagnetic", "kind_of_order_is_decided_in_this_method": false}, "notes_on_the_results": {"notes": ["Within 1.5 eV of the Fermi level the density of states, per eV and atom and averaged over about 0.1 eV, is highest (1.97) at −1.05 eV. It stays above half of that from −1.68 to −0.28 eV, which reaches beyond those 1.5 eV. Within 1.5 eV of the Fermi level it is lowest (0.34) at +0.95 eV.", "The remaining notes are on the crystal's structure and ground state.", "The magnetic order is undecided, since the lowest states are too close to rank with confidence."]}, "run_times": {"this_property": ["Our DFT code, r²SCAN single point with density of states (8 atoms, 363 k-points, 2,205-point k-mesh for the density of states, spin-polarised): 38 s on 16 vCPUs (AMD EPYC)."]}}